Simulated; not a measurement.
{"what": "The passage of one In atom through monolayer 1T-PtSe₂ with one Pt vacancy.", "series": ["Metals through monolayer 1T-PtSe₂ with one Pt vacancy (the metal changes)", "In through openings in monolayer 1T-PtSe₂ (the opening changes)", "In through sheets with one metal vacancy (the sheet changes)"], "method": "Plane-wave PAW DFT in our DFT code, with a smooth cutoff about 570 eV, Gaussian smearing of 0.01 eV, a dipole correction and a search for lower electronic states at each minimum and top. Structures, and every value that names no other method, are from r²SCAN+rVV10 on Γ alone, at its own lattice constant. The values of HSE06+rVV10, rev-vdW-DF2, RPBE are single points at those structures, and not their own minima or saddles. HSE06's rVV10 has our DFT code's own fitted damping. RPBE has no dispersion. Each value under energies includes the change that r²SCAN+rVV10 gave on a Γ-centred 3×3 k-mesh. The periodic cell is neutral, with one guest, and the sheet free-standing, with no substrate, metal film or field. Energies are static, with no zero-point or thermal terms, and with collinear spin and no spin–orbit coupling.", "search": "The learned potential PET-MAD-S 1.6 proposed the structures: it dropped the atom on up to ten spots of each face (or of one, where they're alike) and put it at 16 random places in the sheet, all within 2.7 Å of the defect's middle, and relaxed 2 ways through, of which 1 had its minima relaxed in DFT. The minima and tops given here were then relaxed in r²SCAN+rVV10, with every atom free and the cell fixed, the tops by a climbing elastic band. The atom was also dropped into the widest channel in r²SCAN+rVV10 itself. The path is the lowest over all those hops, which may be joined through copies by symmetry. Hops that looked far lower than the highest weren't climbed. No path was tried on which the atom stays behind in place of one of the sheet's, so a lower route may exist. In the empty opening one Se has moved into the Pt site. If no minimum had that Se back and the guest on that site, one was started so.", "lab_check": "The barriers are unchecked, as we found no measured one for a metal's passage through a known opening. Against related measurements, mostly on supported sheets or bulk crystals, r²SCAN+rVV10 missed two of our marks. Taking a top under the free atom's energy plus 0.3 eV as passable, it gave 4 of 5 reported outcomes (3 of them inferred with DFT's help), but not the only one that was blocked, Au at bilayer silica. For K on graphene it gave a binding 46% (0.46 eV) stronger, and a height just over 7% lower, than those on graphite, against marks of 25% and 7%. It met our marks on 6 bond lengths in graphene's holes (1.2% off on average; 4 are EXAFS fits of N-doped carbon powders) and on adatoms' sites and magnetism (5 of 6 right, but not Co's site).", "known_errors": "The search can miss a lower path or minimum. A second one, with other random starts and twice the effort, moved 5 of 58 random cases' barriers by over 0.1 eV: one down by 0.4 eV (53%), and four up by 8 to 14%. Another learned potential led DFT to a barrier over 0.1 eV lower in 2 of 27 (by 4 to 5%), and to such a deeper minimum in 1 of 28 (by 7% of its binding). Cells about twice as large moved 10 barriers by 0.05 eV on average (1.5% of their mean, but 45% of the smallest), and their binding energies by up to 7%, though the cases that depend most on the k-mesh weren't among them. In 4 cases VASP, on the same structures, differed by up to 0.02 eV in the barrier (at most 8%) and up to 0.13 eV in the binding energy (29% of that one).", "definitions": "A minimum counts if the guest has pulled none of the sheet's atoms from its place and lies within 3.5 Å of the defect's axis, or else only where no other was found. A landing is the lowest such one that an atom dropped from that side relaxed into, which can lie within the sheet, or at which the proposed paths stopped at over 1.8 Å from the middle on that side, if the way from there has the same top. A barrier is the path's top over that landing, so it leaves out the energy to get away again afterwards. The binding energy is the free atom's and the empty sheet's, less that of the deepest minimum that counts, which needn't lie on the path. A height is over the sheet's middle plane, as that lies about the atom. The solid metal is tetragonal In. Here the atoms also count as in their places if all are within 1 Å of their sites in the perfect lattice, though moves and changed bonds count from the rebuilt empty opening.", "doubts": ["Some of these results are doubtful; see the notes after them."], "empty_sheet": {"cell": "Se32Pt15", "unstrained_lattice_constant_A": 3.684, "faces_are_alike": false, "widest_straight_channel_radius_to_the_nuclei_A": 1.81, "cell_moment_muB": {"r²SCAN+rVV10": 0.0, "HSE06+rVV10": 0.0, "rev-vdW-DF2": 0.0, "RPBE": 0.0}, "highest_filled_and_lowest_empty_level_from_the_upper_vacuum_eV": {"r²SCAN+rVV10": [-5.44, -4.6], "HSE06+rVV10": [-5.63, -4.49]}, "about": "This is the lowest form that was found from starts near the plain cut. One whose atoms have hopped to other sites could be lower.", "largest_move_as_the_opening_relaxed_A": 2.25, "rebuilt": "Its lowest form that was found, which is used here, has moved one Se from a height of -1.3 to -0.2 Å."}, "free_atom_moment_muB": {"r²SCAN+rVV10": 1.0, "HSE06+rVV10": 1.0, "rev-vdW-DF2": 1.0, "RPBE": 1.0}, "outcome": "A trap lies on the path, out of which the atom has to climb about 2.3 eV in r²SCAN+rVV10, more than the barrier from above. On the way from below the atom meets a trap, out of which it has to climb about 1.7 eV in r²SCAN+rVV10, more than the barrier from that side. In r²SCAN+rVV10 the opening holds the atom 4.0 eV more tightly than the perfect sheet does, so getting away costs more than passing.", "energies": {"barrier_from_above_eV": {"r²SCAN+rVV10": 0.36, "HSE06+rVV10": 0.32, "rev-vdW-DF2": 0.72, "RPBE": 0.95}, "barrier_from_below_eV": {"r²SCAN+rVV10": 1.02, "HSE06+rVV10": 0.95, "rev-vdW-DF2": 1.34, "RPBE": 1.43}, "binding_energy_eV": {"r²SCAN+rVV10": 5.73, "HSE06+rVV10": 5.88, "rev-vdW-DF2": 4.8, "RPBE": 4.08}, "top_over_the_free_atom_eV": {"r²SCAN+rVV10": -1.85, "HSE06+rVV10": -2.04, "rev-vdW-DF2": -1.26, "RPBE": -0.47}, "top_over_the_deepest_minimum_eV": {"r²SCAN+rVV10": 3.88, "HSE06+rVV10": 3.84, "rev-vdW-DF2": 3.54, "RPBE": 3.61}, "deepest_minimum_over_the_solid_metal_eV": {"r²SCAN+rVV10": -3.08}, "top_over_the_solid_metal_eV": {"r²SCAN+rVV10": 0.8}, "deepest_minimum_over_an_adatom_on_the_perfect_sheet_eV": {"r²SCAN+rVV10": -4.0, "HSE06+rVV10": -4.17, "rev-vdW-DF2": -3.14, "RPBE": -2.98}, "top_over_an_adatom_on_the_perfect_sheet_eV": {"r²SCAN+rVV10": -0.12, "HSE06+rVV10": -0.33, "rev-vdW-DF2": 0.4, "RPBE": 0.63}}, "agreement": {"barrier_from_above": "The 4 functionals span 0.63 eV (175% of r²SCAN+rVV10's value), and agree on the sign.", "binding_energy": "The 4 functionals span 1.80 eV (31% of r²SCAN+rVV10's value), and agree on the sign.", "top_over_the_free_atom": "The 4 functionals span 1.57 eV (85% of r²SCAN+rVV10's value), and agree on the sign."}, "landing_from_above": {"height_A": 3.28, "nearest_neighbours_A": {"Se": [2.84, 2.87, 3.0]}, "guest_hirshfeld_moment_muB": 0.02, "guest_bader_charge_e": 0.69, "largest_move_of_a_sheet_atom_A": 0.32, "cell_moment_muB": {"r²SCAN+rVV10": 1.0, "HSE06+rVV10": 1.0, "rev-vdW-DF2": 1.0, "RPBE": 1.0}, "highest_filled_and_lowest_empty_level_from_the_upper_vacuum_eV": {"r²SCAN+rVV10": [-4.75, -4.34], "HSE06+rVV10": [-5.09, -4.22]}}, "landing_from_below": {"height_A": -2.24, "nearest_neighbours_A": {"Pt": [2.91, 2.91]}, "guest_hirshfeld_moment_muB": 0.02, "guest_bader_charge_e": 0.57, "largest_move_of_a_sheet_atom_A": 0.13, "cell_moment_muB": {"r²SCAN+rVV10": 1.0, "HSE06+rVV10": 1.0, "rev-vdW-DF2": 1.0, "RPBE": 1.0}, "highest_filled_and_lowest_empty_level_from_the_upper_vacuum_eV": {"r²SCAN+rVV10": [-5.22, -4.69], "HSE06+rVV10": [-5.49, -4.58]}}, "deepest_minimum": {"height_A": 0.0, "nearest_neighbours_A": {"Se": [2.7, 2.7, 2.75, 2.75, 2.75, 2.75]}, "guest_hirshfeld_moment_muB": 0.02, "guest_bader_charge_e": 1.18, "sheet_bonds_opened": ["Se–Se from 2.60 to 3.68 Å", "Se–Se from 2.61 to 5.40 Å", "Se–Se from 2.68 to 4.02 Å", "Se–Se from 2.68 to 4.02 Å", "Se–Se from 2.60 to 3.67 Å"], "sheet_bonds_made": ["Pt–Se from 3.55 to 2.51 Å", "Pt–Se from 3.55 to 2.51 Å"], "largest_move_of_a_sheet_atom_A": 2.44, "cell_moment_muB": {"r²SCAN+rVV10": 1.0, "HSE06+rVV10": 1.0, "rev-vdW-DF2": 1.0, "RPBE": 1.0}, "highest_filled_and_lowest_empty_level_from_the_upper_vacuum_eV": {"r²SCAN+rVV10": [-5.87, -5.79], "HSE06+rVV10": [-6.07, -5.81]}}, "top_of_the_path": {"height_A": -0.69, "nearest_neighbours_A": {"Se": [2.47], "Pt": [2.54, 2.54]}, "guest_hirshfeld_moment_muB": 0.02, "guest_bader_charge_e": 0.99, "sheet_bonds_opened": ["Se–Se from 2.60 to 3.51 Å", "Se–Se from 2.61 to 3.25 Å", "Se–Se from 2.60 to 3.51 Å"], "largest_move_of_a_sheet_atom_A": 1.21, "cell_moment_muB": {"r²SCAN+rVV10": 1.0, "HSE06+rVV10": 1.0, "rev-vdW-DF2": 1.0, "RPBE": 1.0}, "highest_filled_and_lowest_empty_level_from_the_upper_vacuum_eV": {"r²SCAN+rVV10": [-5.31, -5.2], "HSE06+rVV10": [-5.6, -5.12]}, "energy_of_bending_the_sheet_alone_eV": 2.4}, "path": {"about": "From above to below, in r²SCAN+rVV10, without the finer mesh. Energies count from the landing from above, and the images' include the smearing's entropy.", "steps": [{"minimum_eV": 0.0, "height_A": 3.28, "nearest_neighbours_A": {"Se": [2.84, 2.87, 3.0]}}, {"hop": "climbed", "top_eV": 0.03, "images_height_A": [3.28, 3.31, 3.38, 3.13, 2.56, 2.06, 0.88, 0.69], "images_eV": [0.0, 0.03, -0.11, -0.46, -0.74, -1.3, -1.62, -1.66], "images_cell_moment_muB": [1.0, 1.0, 1.0, 1.0, 1.0, 1.0, 1.0, 1.0]}, {"minimum_eV": -1.66, "height_A": 0.69, "nearest_neighbours_A": {"Se": [2.54, 2.56, 2.6, 2.61]}}, {"hop": "climbed", "top_eV": 0.6, "images_height_A": [0.69, 0.35, -0.17, -0.55, -0.69, -1.04, -1.45, -1.88, -2.24], "images_eV": [-1.66, -1.48, -1.15, -0.55, 0.6, 0.08, -0.42, -0.49, -0.54], "images_cell_moment_muB": [1.0, 1.0, 1.0, 1.0, 1.0, 1.0, 1.0, 1.0, 1.0]}, {"minimum_eV": -0.54, "height_A": -2.24, "nearest_neighbours_A": {"Pt": [2.91, 2.91]}}], "crosses_this_far_from_the_axis_A": 1.2}, "structures": {"about": "Cartesian positions in Å, from r²SCAN+rVV10, of the guest and of 24 of the sheet's atoms about its way.", "cell": [[14.737, 0.0, 0.0], [-7.368, 12.763, 0.0], [0.0, 0.0, 17.0]], "empty": ["Se 1.89 -1.15 1.36", "Se 0.00 -0.21 -0.15", "Pt -1.84 3.14 -0.05", "Se 0.00 2.02 1.21", "Se -1.96 1.08 -1.46", "Pt 1.82 -3.24 0.06", "Se 3.75 -4.32 1.33", "Se 1.82 -5.30 -1.30", "Pt 3.67 -0.04 -0.03", "Se 5.50 -1.11 1.29", "Se 3.62 -2.17 -1.35", "Pt 1.84 3.14 -0.05", "Se 3.67 2.09 1.30", "Se 1.96 1.08 -1.46", "Se 0.00 4.22 -1.39", "Se -3.75 -4.32 1.33", "Pt -3.67 -0.04 -0.03", "Se -1.89 -1.15 1.36", "Se -3.62 -2.17 -1.35", "Se -3.67 2.09 1.30", "Pt 0.00 -6.42 0.01", "Pt -1.82 -3.24 0.06", "Se 0.00 -4.28 1.34", "Se -1.82 -5.30 -1.30"], "landing_from_above": ["In 0.01 -2.05 3.28", "Se 1.95 -1.18 1.40", "Se -0.01 -0.17 -0.28", "Pt -1.83 3.16 -0.03", "Se 0.00 2.27 1.40", "Se -1.89 1.08 -1.42", "Pt 1.85 -3.28 0.08", "Se 3.83 -4.37 1.39", "Se 1.84 -5.31 -1.31", "Pt 3.68 -0.03 -0.05", "Se 5.50 -1.09 1.26", "Se 3.61 -2.20 -1.33", "Pt 1.83 3.16 -0.02", "Se 3.68 2.09 1.29", "Se 1.88 1.07 -1.41", "Se 0.00 4.23 -1.35", "Se -3.79 -4.35 1.35", "Pt -3.68 -0.03 -0.06", "Se -1.96 -1.19 1.38", "Se -3.62 -2.19 -1.36", "Se -3.68 2.09 1.29", "Pt 0.00 -6.44 -0.02", "Pt -1.86 -3.27 0.06", "Se -0.01 -4.32 1.32", "Se -1.82 -5.31 -1.33"], "landing_from_below": ["In 0.00 -2.90 -2.24", "Se 1.89 -1.15 1.34", "Se 0.00 -0.16 -0.14", "Pt -1.84 3.14 -0.06", "Se 0.00 2.03 1.21", "Se -1.96 1.08 -1.47", "Pt 1.83 -3.20 0.00", "Se 3.84 -4.38 1.40", "Se 1.84 -5.32 -1.32", "Pt 3.68 -0.04 -0.03", "Se 5.50 -1.11 1.30", "Se 3.66 -2.17 -1.35", "Pt 1.84 3.14 -0.06", "Se 3.68 2.10 1.30", "Se 1.96 1.08 -1.47", "Se 0.00 4.22 -1.39", "Se -3.84 -4.38 1.40", "Pt -3.68 -0.04 -0.03", "Se -1.90 -1.15 1.34", "Se -3.66 -2.17 -1.35", "Se -3.68 2.10 1.30", "Pt 0.00 -6.40 -0.01", "Pt -1.82 -3.20 0.00", "Se 0.00 -4.25 1.30", "Se -1.84 -5.32 -1.32"], "deepest_minimum": ["In 0.00 0.00 0.00", "Se 2.02 -1.18 1.45", "Se 0.00 -2.30 -1.41", "Pt -1.85 3.22 -0.02", "Se 0.00 2.30 1.41", "Se -2.02 1.18 -1.45", "Pt 1.85 -3.22 0.02", "Se 3.69 -4.26 1.35", "Se 1.83 -5.32 -1.33", "Pt 3.69 0.00 0.00", "Se 5.52 -1.06 1.34", "Se 3.68 -2.13 -1.32", "Pt 1.85 3.22 -0.02", "Se 3.68 2.13 1.32", "Se 2.01 1.18 -1.45", "Se 0.00 4.28 -1.34", "Se -3.69 -4.26 1.35", "Pt -3.69 0.00 0.00", "Se -2.02 -1.18 1.45", "Se -3.68 -2.13 -1.32", "Se -3.68 2.13 1.32", "Pt 0.00 -6.39 -0.01", "Pt -1.85 -3.22 0.02", "Se 0.00 -4.28 1.34", "Se -1.84 -5.32 -1.33"], "top_of_the_path": ["In 0.00 -2.01 -0.80", "Se 1.91 -1.17 1.30", "Se 0.00 0.44 -1.18", "Pt -1.87 3.19 -0.06", "Se 0.00 2.42 1.39", "Se -2.21 1.31 -1.65", "Pt 1.95 -3.36 0.08", "Se 3.85 -4.41 1.49", "Se 1.85 -5.42 -1.27", "Pt 3.68 -0.05 -0.11", "Se 5.46 -1.09 1.28", "Se 3.68 -2.26 -1.32", "Pt 1.87 3.19 -0.06", "Se 3.67 2.05 1.27", "Se 2.21 1.31 -1.65", "Se 0.00 4.25 -1.36", "Se -3.85 -4.41 1.48", "Pt -3.68 -0.05 -0.11", "Se -1.92 -1.17 1.29", "Se -3.68 -2.26 -1.32", "Se -3.67 2.05 1.27", "Pt 0.00 -6.47 0.05", "Pt -1.95 -3.36 0.08", "Se 0.00 -4.36 1.38", "Se -1.85 -5.42 -1.27"]}, "notes_on_the_results": {"doubts": ["The finer k-mesh moved r²SCAN+rVV10's barrier from 0.60 to 0.36 eV, so it probably depends on the cell's size too."]}, "run_times": ["relaxation with r²SCAN+rVV10 in our DFT code (3 atoms): 9 s on 8 vCPUs (AMD EPYC).", "starting structures, relaxed by the learned potential PET-MAD-S 1.6 (47 atoms): 36 s on 4 vCPUs (AMD EPYC).", "r²SCAN+rVV10 relaxations in our DFT code, with searches for lower electronic states, 32 runs (47 to 48 atoms): 65 to 1,123 s each on 16 vCPUs (AMD EPYC, Intel Xeon).", "a search for resting places and paths, by the learned potential PET-MAD-S 1.6 (48 atoms): 426 s on 8 vCPUs (AMD EPYC).", "r²SCAN+rVV10 climbing elastic band in our DFT code, with a search for lower electronic states at its top, 2 runs (48 atoms): 2,268 to 2,531 s each on 16 vCPUs (Intel Xeon).", "single points in our DFT code, with searches for lower electronic states, by r²SCAN+rVV10, rev-vdW-DF2, RPBE, 6 runs (1 to 48 atoms): 308 to 3,848 s each on 16 vCPUs (AMD EPYC, Intel Xeon).", "HSE06+rVV10 single point in our DFT code, started from r²SCAN+rVV10's, with searches for lower electronic states, 4 runs (48 atoms): 36 to 73 s each on one H100.", "single points in our DFT code, with searches for lower electronic states, by r²SCAN+rVV10 (47 atoms): 181 s on 16 vCPUs (AMD EPYC).", "HSE06+rVV10 single point in our DFT code, started from r²SCAN+rVV10's, with searches for lower electronic states, 2 runs (1 to 47 atoms): 29 to 75 s each on one H200.", "r²SCAN+rVV10 relaxation of the solid metal in our DFT code (1 atoms): 37 s on 8 vCPUs (AMD EPYC)."]}